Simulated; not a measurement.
{"formula": "NiRhP", "space_group": "P4/nmm", "property": "plasma frequency and Fermi velocity", "method": {"name": "r²SCAN", "program": "The DFT code and BoltzTraP2 26.3.1", "known_error": "In our tests on 28 metals, its plasma frequencies missed the measured ones by 13% in the median and were mostly too high, most of all in the magnets Fe and FeSn, at 1.7 and 2.6 times the measured."}, "notes": ["BoltzTraP2 interpolated the bands from 630 irreducible k-points. The sums over the Fermi surface are at 300 K, without spin–orbit coupling. The plasma frequency is Drude's, unscreened. All electrons are taken to have one mean free path λ, which isn't calculated. Correlations that make electrons heavier are left out."], "structure": {"origin_choice": 2, "cell": {"a": 3.491, "c": 5.833}, "sites": [["Ni", "2a", 0.75, 0.25, 0], ["Rh", "2c", 0.25, 0.25, 0.3682], ["P", "2c", 0.25, 0.25, 0.753]], "relaxed_in": "r²SCAN", "starting_structure": "a calculated one from the Materials Project"}, "values": {"plasma_frequency_eV": 3.2, "rms_fermi_velocity_1e5_m_per_s": 6.29, "resistivity_times_mean_free_path_1e-16_ohm_m2": 31.4, "lowest_plasma_frequency_eV": 3.06, "highest_plasma_frequency_eV": 3.27, "resistivity_times_mean_free_path_along_best_axis_1e-16_ohm_m2": 29.9, "resistivity_times_mean_free_path_along_worst_axis_1e-16_ohm_m2": 34.8}, "ground_state": {"method": "r²SCAN", "program": "dft", "energy_above_hull_meV_per_atom": 0, "magnetic_order": "none"}, "notes_on_the_results": {"notes": ["The plasma frequency is 3.27 eV in the ab plane and 3.06 along c, with a root mean square of 3.20.", "The resistivity times λ is 29.9 × 10⁻¹⁶ Ω m² in the ab plane and 34.8 along c, with a harmonic mean of 31.4."]}, "run_times": {"this_property": ["r²SCAN single point with band energies, 4 runs (6 atoms, 640 k-points): from 9 s (bands at 108 k-points) to 12 s (bands at 252 k-points) on 4 vCPUs, summing to 42 s.", "r²SCAN single point with band energies (6 atoms, 640 k-points, bands at 630 k-points): 7 s on 16 vCPUs (AMD EPYC).", "BoltzTraP2, band interpolation and Boltzmann transport, 3 runs (6 atoms, 3 bands): from 5 s (108 irreducible k-points) to 6 s (630 irreducible k-points) on 4 vCPUs (Intel Xeon), summing to 16 s.", "Together these used 5.7 vCPU-minutes."]}}